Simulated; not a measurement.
{"formula": "FePt5Sb", "space_group": "P4/mmm", "property": "altermagnetism and spin splitting", "method": {"name": "r²SCAN", "program": "dft", "known_error": "Its classing of a given order agreed with a second analysis for all 137 antiferromagnets in our tests, so it is as sure as the calculated order and structure."}, "notes": ["The values leave out spin–orbit coupling.", "The remaining notes are on the crystal's structure and ground state.", "r²SCAN can give a metal moments that are too large, or that the real one lacks, and can choose the wrong order."], "structure": {"cell": {"a": 3.941, "c": 7.527}, "sites": [["Fe", "1a", 0, 0, 0], ["Pt", "1c", 0.5, 0.5, 0], ["Pt", "4i", 0, 0.5, 0.2538], ["Sb", "1d", 0.5, 0.5, 0.5]], "relaxed_in": "r²SCAN", "starting_structure": "a calculated one from the Alexandria database"}, "values": {"is_altermagnet": false, "largest_spin_moment_within_a_sphere_μB": 3.62}, "ground_state": {"method": "r²SCAN", "program": "dft", "energy_above_hull_meV_per_atom": 0, "magnetic_order": "antiferromagnetic"}, "notes_on_the_results": {"notes": ["In the calculated order, spins are parallel out to 5.57 Å, and opposed in all of the Fe–Fe pairs at 7.53 Å and in none at 7.88 Å. The real crystal's pattern can be another.", "It isn't an altermagnet, since a translation takes one spin's atoms to the other's, which makes the two spins' bands the same at every k-point. None of the orders that were searched is one."]}}